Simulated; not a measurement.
{"material": "bilayer InGeTe₃", "family": "van der Waals bilayers", "design": {"layer": "InGeTe3"}, "joint": "bilayer InGeTe₃", "method": "Two layers in vacuum, at 0 K, with their atoms and lattice relaxed in r²SCAN+rVV10 (PAW, 500 eV, and 700 eV for the lattice). They are also pressed up to 1.2 Å closer and relaxed again, and the lower minimum is kept. Stiffnesses are those between the layers' centres of mass, with each plane of atoms free to move as a whole, and that for shear is the mean of two directions. The parted layers keep the joint's lattice. Where a crystal has two unlike gaps that alternate, only one is calculated. Band gaps are found on a k-mesh, where any spin–orbit shift is r²SCAN's, and any shift to HSE06 is interpolated from a mesh that may be coarser. Energies and forces have no spin–orbit coupling or dipole correction. No other stacking, magnetic order or charge-density wave is sought.", "check_against_measurements": {"summary": "Against the shear modes of few-layer graphene, hBN and 18 stacks of chalcogenides, measured by Raman scattering or pump and probe, the mean shear stiffness was 38% off in a change between two of them, and it met the check's bar only without Bi₂Te₃ (Zhao et al., 2014), which had been set aside beforehand. It was too low in every case, and by 26 to 62% in the tellurides, among them MnBi₂Te₄ (Bartram et al., 2022), the only magnet or ternary, and one crystal's softer direction was threefold off (Froehlicher et al., 2017). Against breathing modes the normal stiffness was too low in 17 of 20 crystals, and most of its error is from Bi₂Te₃ and MnBi₂Te₄, whose measurements others contradict. The gap was 0.15 Å wider on average than 26 bulk crystals' (Crystallography Open Database), or 0.08 Å without the four whose outermost atoms are pnictogens. The work of separation missed its bar, and at 0.19 J/m² off in a change did no better than predicting none.", "properties": {"shear stiffness": {"bar": "met", "least_change_taken_as_resolved": "40%"}, "normal stiffness": {"bar": "missed, with an error in a change of 76% on all 20 crystals, against a bar of 28%, and 104% for predicting no change", "least_change_taken_as_resolved": "80%"}, "gap between the layers": {"bar": "missed, with an error in a change of 0.33 Å, against a bar of 0.15, and 0.64 for predicting no change", "least_change_taken_as_resolved": "0.35 Å"}}, "failed": {"work of separation": "an error in a change of 0.19 J/m², against a bar of 0.10 and 0.19 for predicting no change"}}, "start": "The layers began as they lie in a library's structure of the crystal, which a learned potential had relaxed. The library doesn't list that structure as measured. Their gap began at 3.81 Å. Once relaxed, they were pressed 1.2 Å closer and relaxed again, which led to the same energy, within 0.002 J/m².", "spins": "The calculation has no spin polarisation.", "k_mesh": [9, 9], "values": {"normal_stiffness_GPa_per_nm": 39.0, "breathing_mode_per_cm": 22.6, "breathing_mode_share_of_rigid_motion": 1.0, "shear_stiffness_GPa_per_nm": 12.2, "shear_modes_per_cm": [12.7, 12.7], "gap_between_outermost_nuclei_angstrom": 3.425, "nearest_atoms": "Te–Te", "nearest_distance_angstrom": 4.06, "work_of_separation_J_per_m2": 0.262, "rigid_pull_angstrom_and_J_per_m2": [[-0.361, 0.0351], [-0.181, 0.0076], [-0.001, 0.0], [0.179, 0.0056], [0.359, 0.0194], [0.539, 0.0377], [0.719, 0.058], [0.899, 0.0787], [1.079, 0.0985]], "one_layer_as_it_lies_in_the_joint": {"method": "HSE06 plus r²SCAN's spin–orbit shift", "band_gap_eV": 1.38}, "bilayer": {"method": "HSE06 plus r²SCAN's spin–orbit shift", "band_gap_eV": 1.15}}, "structure_before_relaxing": {"lattice_angstrom": [[7.2719, 0.0, 0.0], [-3.6359, 6.2976, 0.0], [0.0, 0.0, 25.92]], "symbols": ["In", "Te", "Te", "Te", "Te", "Te", "Te", "In", "Ge", "Ge", "In", "Te", "Te", "Te", "Te", "Te", "Te", "In", "Ge", "Ge"], "positions_angstrom": [[3.636, 2.099, 9.143], [1.261, 2.184, 7.232], [4.749, 0.0, 7.232], [2.375, 4.113, 11.054], [-1.261, 2.184, 11.054], [-2.375, 4.113, 7.232], [2.522, 0.0, 11.054], [0.0, 4.198, 9.143], [0.0, 0.0, 7.924], [0.0, 0.0, 10.361], [3.636, 2.099, 16.777], [1.261, 2.184, 14.866], [4.749, 0.0, 14.866], [2.375, 4.113, 18.688], [-1.261, 2.184, 18.688], [-2.375, 4.113, 14.866], [2.522, 0.0, 18.688], [0.0, 4.198, 16.777], [0.0, 0.0, 15.559], [0.0, 0.0, 17.996]], "layer": [0, 0, 0, 0, 0, 0, 0, 0, 0, 0, 1, 1, 1, 1, 1, 1, 1, 1, 1, 1]}, "structure": {"lattice_angstrom": [[7.1388, 0.0, 0.0], [-3.5694, 6.1824, 0.0], [0.0, 0.0, 25.92]], "symbols": ["In", "Te", "Te", "Te", "Te", "Te", "Te", "In", "Ge", "Ge", "In", "Te", "Te", "Te", "Te", "Te", "Te", "In", "Ge", "Ge"], "positions_angstrom": [[3.569, 2.061, 9.343], [1.24, 2.148, 7.444], [4.658, 0.0, 7.444], [2.331, 4.037, 11.248], [-1.239, 2.146, 11.248], [-2.329, 4.034, 7.444], [2.478, 0.0, 11.248], [0.0, 4.122, 9.343], [0.0, 0.0, 8.142], [0.0, 0.0, 10.549], [3.569, 2.061, 16.578], [1.239, 2.146, 14.673], [4.661, 0.0, 14.673], [2.329, 4.034, 18.477], [-1.24, 2.148, 18.477], [-2.331, 4.037, 14.673], [2.48, 0.0, 18.477], [0.0, 4.122, 16.578], [0.0, 0.0, 15.372], [0.0, 0.0, 17.779]], "layer": [0, 0, 0, 0, 0, 0, 0, 0, 0, 0, 1, 1, 1, 1, 1, 1, 1, 1, 1, 1]}, "run_times": ["r²SCAN+rVV10 relaxation of the lattice in the DFT code, 2 runs (20 atoms): 262 to 342 s each on 16 vCPUs (Intel Xeon).", "r²SCAN+rVV10 relaxation, 3 runs (10 to 20 atoms): 23 to 58 s each on 16 vCPUs (AMD EPYC, Intel Xeon).", "r²SCAN+rVV10 single points, 9 runs (20 atoms): 184 to 599 s each on 16 vCPUs (AMD EPYC).", "r²SCAN+rVV10 band edges, 4 runs (10 to 20 atoms): 7 to 17 s each on 16 vCPUs (AMD EPYC).", "r²SCAN spin–orbit band edges (10 atoms): 165 s on 16 vCPUs (Intel Xeon).", "HSE06 band edges, 2 runs (10 to 20 atoms): 67 to 149 s each on 16 vCPUs (AMD EPYC, Intel Xeon).", "r²SCAN spin–orbit band edges (20 atoms): 56 s on 60 vCPUs (AMD EPYC)."]}